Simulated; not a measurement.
{"film": "amorphous In–Ga–Zn oxide (In:Ga:Zn = 2:1:2)", "defect": "one added H", "method": "Plane-wave PAW DFT in VASP 6.6.1, with the potentials In_d, Ga_d_GW, Zn, O and H, at 450 eV, in a periodic amorphous cell of about 72 metal atoms, made self-consistent at the one k-point (¼, ¼, ¼). Each run begins with a rough one in PBEsol, which in a charged cell gives a BRMIX warning, as it starts from neutral atoms. Every run is a single point at a structure that r²SCAN relaxed in our DFT code, in a cell that a learned potential had quenched. A defect's structure is a minimum from a search about one site. It needn't be the lowest there, nor its charge the stable one. The cell has one defect for about 100 O, and a uniform background cancels any charge. Its O are matched to the perfect film's by the least movement, which also names any vacant site, and a distance from the defect is from the nearest of that site and its H. r²SCAN and LAK are meta-GGAs, and HSE06 is a screened hybrid. A quadrupole coupling, as NMR sees it, is C_Q = eQV_zz/h, where V_zz is the largest principal value in size of the electric field gradient at the nucleus, with the atoms at rest and no spin. η is that tensor's asymmetry, from 0 to 1, and near 1 the sign of C_Q means little. Q is 2.85783 for ²H, −25.58 for ¹⁷O, 772 for ¹¹⁵In, 107 for ⁷¹Ga and 122 for ⁶⁷Zn, in mb (Pyykkö, Mol. Phys. 116, 1328, 2018), the last good to 8%. The cores are frozen, so their polarisation is left out. The atoms described are any H, any hydroxyl's O, the nearest metal to any H on metal and, where electrons are trapped, the nearby metal or pair of metals whose spheres gain most s electrons in r²SCAN. Beside an H, those must also match the metals that hold the electrons in our DFT code. If that leaves no O or no metal, the most changed one is added, which is that within 4 Å whose 1s level the defect moves most, up or down. In, Ga and Zn count as bonded to O within 2.65, 2.35 and 2.5 Å, and to H within 2.45, 2.2 and 2.25, and H to O within 1.3.", "film's_making": "The film is modelled by 7 cubic, periodic and stoichiometric cells of 161 atoms, with no surface and no hydrogen of their own. A learned potential cooled each from a melt, at 10 K/ps from 1,900 to 700 K, at no pressure. 1 more of this film's cells was dropped for beginning to crystallise. r²SCAN relaxed the cells to zero pressure, though a cube keeps a shear stress of about 1 GPa, and aged them: it put a vacancy (neutral, and +2) or a proton at each O, or a hydride beside each metal atom, relaxed, undid that and relaxed again, and kept any form that was over 0.04 eV lower with no O–O or metal–metal bond. A wider search can still find lower ones. A sputtered or ALD film isn't made so, and its structure may differ.", "known_errors": "Against PySCF's r²SCAN with all electrons in 11 small molecules, the gradients at In, Ga and Zn were on average 10 to 12% too small with the usual potentials, and 2 to 4% with semicore ones, which free the next s and p shells. With either they were about 4% too small at O, and 3% too large at H. In four cells of amorphous InGaZnO₄, semicore potentials raised In's by 10%, Ga's by 9% and Zn's by 4%. No value here is corrected for that. In five defects' cells with the usual potentials, a cutoff of 600 eV or four k-points moved an element's in r²SCAN by under 1% on average. No larger cell was tried, and no second code has repeated a film.", "lab_check": "Against seven measured couplings of Zn, Ga and O in crystalline oxides and hydroxides, r²SCAN's median miss was 20%, which misses our bar of 15%, LAK's 20% and HSE06's 18%. r²SCAN's were 20 to 26% too small at three Ga, 43% at the one Zn, and up to 17% too large at three O. With semicore potentials, which we tried afterwards, its median miss was 18%. We found none at In or H, or in a film.", "series": "Quadrupole couplings: added H atoms in amorphous In–Ga–Zn oxide (In:Ga:Zn = 2:1:2)", "cell": {"name": "cell 3, site 115", "atoms_with_no_defect": "In28 Ga14 Zn28 O91", "side_Å": 12.62, "film's_density_g/cm³": 6.03}, "charge": "−1", "hydrogen_is": "H on metal", "atoms_within_4_Å_of_the_defect_or_described_below,_by_their_numbers_in_this_cell,_xyz_in_Å": "H 161: 0.00 0.00 0.00; In 2: 0.96 1.64 0.03; In 17: -0.88 -0.31 -1.78; O 120: 2.26 -0.21 -0.94; O 115: -0.48 1.92 -1.71; O 139: -2.57 0.48 -0.57; O 105: -0.98 -2.31 -1.04; O 112: -0.87 2.20 1.38; O 76: 1.78 1.39 2.03; Zn 51: 0.05 1.14 2.92; O 156: -0.79 -0.62 3.01; Zn 59: 2.85 -1.39 0.48; In 18: -2.77 1.21 1.36; O 101: 0.50 -1.07 -3.24; Zn 66: 0.26 -2.16 2.69; O 144: 2.27 -1.82 2.33; In 21: 2.29 -1.89 -2.49; Zn 56: -3.77 -1.05 -0.26; In 1: 0.48 -3.86 -0.51; In 12: -2.56 2.56 -1.54; O 148: 3.21 2.29 -0.48", "about_this_form": ["This form is a minimum in r²SCAN, but not in HSE06. Relaxing it in HSE06 in our DFT code led to another structure, with a move of 0.5 Å. All values here, HSE06's included, are at r²SCAN's structure.", "This form came from a search for H on metal, which usually isn't the lowest at this charge: in r²SCAN a hydroxyl beside a metal–metal bond is often lower."], "nuclei": [{"nucleus": "²H of atom 161", "is": "an H on metal", "neighbours_(and_how_many_O_each_metal_has)": "In at 1.90 Å (6 O), In at 2.01 Å (5 O); nearest O at 2.45 and 2.62 Å", "C_Q_MHz": {"r²SCAN": 0.036, "LAK": 0.037, "HSE06": 0.037}, "η": {"r²SCAN": 0.7, "LAK": 0.68, "HSE06": 0.71}}, {"nucleus": "¹⁷O of atom 101", "is": "the most changed O within 4 Å", "neighbours_(and_how_many_O_each_metal_has)": "In at 2.11 Å (6 O), In at 2.11 Å (6 O), In at 2.14 Å (5 O)", "from_the_defect_Å": 3.44, "in_the_perfect_film": "In at 2.05 Å (5 O), In at 2.08 Å (5 O), In at 2.15 Å (6 O)", "moved_from_there_Å": 0.13, "in_the_perfect_film_in_r²SCAN": {"C_Q_MHz": 5.69, "η": 0.25}, "C_Q_MHz": {"r²SCAN": 4.73, "LAK": 4.38, "HSE06": 4.99}, "η": {"r²SCAN": 0.17, "LAK": 0.18, "HSE06": 0.16}}, {"nucleus": "¹¹⁵In of atom 2", "is": "the nearest metal to an H on metal", "neighbours": "O at 2.18, 2.28, 2.34, 2.39, 2.40 and 2.46 Å; H at 1.90 Å; nearest metal Ga at 3.04 Å", "from_the_defect_Å": 1.9, "in_the_perfect_film": "O at 2.09, 2.17, 2.20, 2.22, 2.28 and 2.40 Å; nearest metal Ga at 3.00 Å", "moved_from_there_Å": 0.21, "in_the_perfect_film_in_r²SCAN": {"C_Q_MHz": 158, "η": 0.94}, "C_Q_MHz": {"r²SCAN": 155, "LAK": 156, "HSE06": 163}, "η": {"r²SCAN": 0.65, "LAK": 0.67, "HSE06": 0.67}}], "other_atoms_within_4_Å": {"columns": "the atom (and its neighbours), its distance from the defect in Å, C_Q in MHz in the perfect film in r²SCAN, the same here in r²SCAN, LAK and HSE06, and η here in r²SCAN", "rows": ["In 17 (5 O and 1 H, was 6 O) 2.01 -85 145 142 151 0.24", "O 120 (In3Zn, was In2Zn) 2.45 4.90 2.37 2.31 2.41 0.69", "O 115 (In3Ga) 2.62 2.11 1.62 1.57 1.73 0.61", "O 139 (In3Zn) 2.68 2.88 3.91 3.71 4.10 0.10", "O 105 (In2Ga) 2.72 5.73 5.83 5.48 6.04 0.07", "O 112 (In3Zn) 2.73 3.32 3.40 3.20 3.58 0.30", "O 76 (InZn3) 3.04 1.09 1.03 0.95 1.14 0.46", "Zn 51 (4 O) 3.13 -22.7 -20.6 -20.9 -21.5 0.72", "O 156 (Zn3) 3.18 2.92 2.95 2.67 3.14 0.28", "Zn 59 (4 O) 3.21 27.6 26.7 27.2 27.1 0.47", "In 18 (5 O) 3.32 271 274 271 290 0.72", "Zn 66 (4 O) 3.46 -23.8 -23.9 -24.0 -25.3 0.38", "O 144 (InZn3) 3.73 -3.55 -3.07 -2.89 -3.28 0.17", "In 21 (6 O, was 5 O) 3.87 -219 -208 -207 -216 0.70", "Zn 56 (4 O) 3.92 25.1 27.6 28.1 27.8 0.64", "In 1 (6 O) 3.92 120 -152 -150 -158 0.94", "In 12 (6 O) 3.94 -259 -214 -212 -224 0.26", "O 148 (In2GaZn) 3.98 1.10 -1.46 -1.45 -1.45 0.74"]}, "run_times": ["r²SCAN ground state, with core levels and field gradients, in VASP, 2 runs (161 to 162 atoms): 564 to 622 s each on 16 vCPUs (AMD EPYC, Intel Xeon).", "LAK ground state, with core levels and field gradients, in VASP (162 atoms): 694 s on 16 vCPUs (Intel Xeon).", "HSE06 ground state, with core levels and field gradients, in VASP (162 atoms): 2,972 s on 16 vCPUs (AMD EPYC)."]}